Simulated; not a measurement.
{"formula": "Ag3TaTe2Se2", "space_group": "Cmm2", "property": "phonon spectrum", "method": {"name": "harmonic phonons by finite displacements in r²SCAN+rVV10", "program": "The DFT code for the forces and phonopy 4.13 for the interpolation, with our own scripts for the force constants and sums", "known_error": "In our tests of r²SCAN on insulators without moments, the highest optical frequency at Γ, without any longitudinal shift, was typically 1.3% from the measured one (91 crystals) and the entropy at 298 K 1.2% (62), with nine in ten within about 6 and 4%, but one soft polar mode was 30% too low."}, "notes": ["The force constants are from frozen waves at 6 distinct wavevectors, on a superlattice that is at least 12 Å across.", "The LO–TO splitting is from Born charges and ε∞ found by perturbation theory with r²SCAN.", "The optical frequencies at Γ are without the shift of the longitudinal modes.", "The sums over the modes are given whether or not the crystal survives to each temperature, and leave out anharmonicity and thermal expansion.", "An instability between the calculated wavevectors could be missed, as could a weak one to a uniform strain.", "The Debye temperature is that of a Debye spectrum with the same mean frequency, and can lie far from the usual one, which rests on the sound waves.", "The dispersion's lines are in the reciprocal axes of the conventional cell, and run from Γ up to the wave that doubles the primitive cell. A point with * is interpolated, which is least sure for the lowest branches, and can make a real mode imaginary. At ζ = 0 the longitudinal modes have their shift for that direction.", "Wavevectors q are in the reciprocal axes of the conventional cell.", "The values leave out spin–orbit coupling.", "The remaining notes are on the crystal's structure and ground state.", "r²SCAN+rVV10 puts Cu's and Ag's filled d levels too high, so such a compound's gap is typically 0.6 to 1.1 eV too narrow, and can close."], "structure": {"cell": {"a": 8.58, "b": 9.116, "c": 6.233}, "sites": [["Ag", "2a", 0, 0, 0], ["Ag", "4c", 0.25, 0.25, 0.4907], ["Ta", "2a", 0, 0, 0.4968], ["Te", "4d", 0.26, 0, 0.2484], ["Se", "4e", 0, 0.2191, 0.7258]], "relaxed_in": "r²SCAN+rVV10", "starting_structure": "a calculated one, made by putting other elements into a structure from the Materials Project or the Crystallography Open Database and relaxing it with the learned potential PET-OMat"}, "values": {"has_imaginary_modes": false, "highest_frequency_cm-1": 258, "optical_frequencies_at_gamma_cm-1": [32, 34, 35, 84, 89, 89, 101, 105, 109, 141, 143, 151, 152, 166, 168, 174, 177, 182, 199, 247, 253], "highest_longitudinal_frequency_at_gamma_cm-1": 258, "frequencies_at_zone_boundary_cm-1": {"q = (0, 0, 1/2)": [14, 16, 34, 38, 39, 50, 85, 85, 90, 100, 104, 108, 140, 145, 149, 151, 166, 167, 168, 175, 191, 198, 249, 252], "q = (1/2, 1/2, 0)": [15, 21, 36, 36, 39, 51, 84, 89, 89, 98, 104, 108, 140, 143, 148, 153, 163, 167, 173, 179, 184, 200, 246, 254], "q = (1, 0, 0)": [16, 31, 34, 38, 49, 55, 69, 90, 97, 97, 106, 106, 143, 146, 148, 148, 164, 165, 174, 179, 187, 201, 248, 255], "q = (1/2, 1/2, 1/2)": [17, 33, 37, 37, 51, 53, 69, 89, 96, 99, 103, 108, 143, 144, 148, 152, 163, 165, 174, 176, 190, 200, 248, 255], "q = (1, 0, 1/2)": [20, 20, 21, 50, 54, 57, 68, 69, 100, 105, 107, 111, 144, 148, 148, 150, 164, 166, 173, 177, 189, 202, 250, 258]}, "dispersion_cm-1": {"(ζ, 0, 0)": {"ζ = 0": [0, 0, 0, 32, 34, 35, 85, 89, 89, 101, 105, 109, 141, 143, 151, 152, 166, 168, 174, 177, 182, 202, 247, 253], "ζ = 1/4*": [8, 14, 23, 34, 35, 35, 86, 89, 89, 99, 105, 109, 141, 143, 150, 152, 164, 170, 171, 179, 182, 201, 247, 253], "ζ = 1/2*": [17, 25, 35, 37, 37, 40, 85, 87, 91, 96, 105, 109, 142, 143, 149, 151, 163, 168, 172, 179, 184, 201, 247, 254], "ζ = 3/4*": [22, 26, 36, 38, 47, 47, 76, 89, 95, 97, 105, 107, 143, 145, 147, 150, 164, 166, 173, 179, 186, 201, 247, 254], "ζ = 1": [16, 31, 34, 38, 49, 55, 69, 90, 97, 97, 106, 106, 143, 146, 148, 148, 164, 165, 174, 179, 187, 201, 248, 255]}, "(0, ζ, 0)": {"ζ = 0": [0, 0, 0, 32, 34, 35, 84, 89, 90, 101, 105, 109, 141, 143, 151, 152, 166, 168, 174, 177, 182, 199, 247, 258], "ζ = 1/4*": [11, 14, 23, 32, 34, 36, 83, 89, 92, 101, 105, 108, 141, 142, 151, 152, 166, 166, 174, 178, 182, 199, 247, 257], "ζ = 1/2*": [20, 24, 32, 37, 38, 42, 79, 89, 94, 100, 105, 106, 141, 142, 151, 151, 165, 166, 174, 180, 184, 200, 247, 255], "ζ = 3/4*": [21, 27, 33, 39, 44, 51, 73, 89, 96, 99, 105, 106, 142, 144, 149, 150, 164, 165, 174, 179, 186, 201, 248, 255], "ζ = 1": [16, 31, 34, 38, 49, 55, 69, 90, 97, 97, 106, 106, 143, 146, 148, 148, 164, 165, 174, 179, 187, 201, 248, 255]}, "(0, 0, ζ)": {"ζ = 0": [0, 0, 0, 32, 34, 35, 84, 89, 90, 101, 105, 109, 141, 143, 151, 152, 166, 168, 174, 177, 182, 199, 250, 253], "ζ = 1/8*": [6, 7, 17, 32, 35, 35, 84, 89, 90, 101, 104, 109, 141, 143, 151, 152, 166, 168, 174, 175, 185, 199, 250, 253], "ζ = 1/4*": [10, 12, 33, 33, 36, 37, 84, 89, 89, 101, 104, 108, 140, 144, 150, 152, 166, 168, 171, 175, 188, 199, 249, 253], "ζ = 3/8*": [13, 15, 33, 37, 39, 45, 85, 86, 90, 101, 104, 108, 140, 145, 150, 151, 166, 168, 168, 175, 190, 198, 249, 253], "ζ = 1/2": [14, 16, 34, 38, 39, 50, 85, 85, 90, 100, 104, 108, 140, 145, 149, 151, 166, 167, 168, 175, 191, 198, 249, 252]}}, "density_of_states": {"bin_width_cm-1": 20, "percent_of_modes": [2, 16, 7, 3, 12, 10, 0, 17, 17, 6, 3, 0, 8]}, "mean_frequency_cm-1": 122, "mean_frequency_by_element_cm-1": {"Ag": 94, "Ta": 142, "Te": 117, "Se": 160}, "debye_temperature_of_the_mean_frequency_K": 234, "widest_gap_cm-1": 44, "branch_groups": [{"branches": 6, "range_cm-1": [0, 57], "kinetic_energy_percent": {"Ag": 50, "Te": 26, "Se": 14}}, {"branches": 6, "range_cm-1": [68, 111], "kinetic_energy_percent": {"Ag": 58, "Ta": 18, "Te": 14}}, {"branches": 4, "range_cm-1": [140, 153], "kinetic_energy_percent": {"Te": 60, "Ag": 35}}, {"branches": 5, "range_cm-1": [163, 191], "kinetic_energy_percent": {"Se": 60, "Ag": 20, "Te": 16}}, {"branches": 1, "range_cm-1": [198, 202], "kinetic_energy_percent": {"Ta": 47, "Te": 40}}, {"branches": 2, "range_cm-1": [246, 258], "kinetic_energy_percent": {"Se": 65, "Ta": 33}}], "zero_point_energy_meV_per_atom": 22.7, "vibrational_free_energy_meV_per_atom": {"50 K": 21, "100 K": 13, "200 K": -16, "298 K": -56, "600 K": -223, "1000 K": -504}, "vibrational_entropy_J_per_K_mol_atoms": {"50 K": 9.2, "100 K": 19.7, "200 K": 34.5, "298 K": 43.9, "600 K": 61.0, "1000 K": 73.7}, "isochoric_heat_capacity_J_per_K_mol_atoms": {"50 K": 11.4, "100 K": 18.8, "200 K": 23.0, "298 K": 24.0, "600 K": 24.7, "1000 K": 24.9}, "isochoric_specific_heat_at_298_K_J_per_g_K": 0.21, "mean_on_site_force_constant_N_per_m": {"Ag": 73, "Ta": 280, "Te": 128, "Se": 141}, "rms_displacement_along_one_axis_at_298_K_Å": {"Ag": 0.175, "Ta": 0.113, "Te": 0.147, "Se": 0.145}, "rms_displacement_along_one_axis_at_0_K_Å": {"Ag": 0.051, "Ta": 0.033, "Te": 0.043, "Se": 0.046}, "rms_displacement_by_axis_at_298_K_Å": {"Ag": {"a": 0.172, "b": 0.175, "c": 0.178}, "Ta": {"a": 0.111, "b": 0.112, "c": 0.116}, "Te": {"a": 0.13, "b": 0.156, "c": 0.153}, "Se": {"a": 0.157, "b": 0.132, "c": 0.145}}}, "ground_state": {"method": "r²SCAN+rVV10", "program": "dft", "energy_above_hull_meV_per_atom": 73, "magnetic_order": "none"}, "notes_on_the_results": {"notes": ["The zone's boundary is listed only where a wave doubles the cell. The softest mode there has 41% of its kinetic energy on Ag, 23% on Se, 19% on Te and 17% on Ta, and moves the atoms mostly along a. Ag moves furthest."]}, "run_times": {"this_property": ["r²SCAN+rVV10 single point (8 atoms, 128 k-points): 22 s on 4 vCPUs (AMD EPYC).", "r²SCAN+rVV10 single point, 63 runs: from 11 s (8 atoms, 128 k-points) to 37 s (16 atoms, 64 k-points) on 16 vCPUs (AMD EPYC), summing to 23 min.", "r²SCAN DFPT permittivity and Born charges with their ground state (8 atoms, 72 k-points, further k-points of its own for the field's response): 28 s on 16 vCPUs (AMD EPYC).", "phonopy, phonon spectrum and thermal properties from given force constants (8 atoms): 2 s on 4 vCPUs (AMD EPYC).", "phonopy, phonon density of states from given force constants (8 atoms): 2 s on 4 vCPUs (AMD EPYC).", "phonopy, phonon dispersion from given force constants (8 atoms): 2 s on 4 vCPUs (AMD EPYC).", "Together these used 6.4 vCPU-hours."]}}